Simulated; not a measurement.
{"formula": "Zr4MnBi", "space_group": "Pnma", "property": "magnetic ground state among collinear orders", "method": {"name": "r²SCAN", "program": "dft", "known_error": "On metals of V to Ni other than oxides and halides in our tests, it told rightly whether a magnet has a net moment or is an antiferromagnet in 82 of 96, made strong magnets' net moments 14% too large on average, and gave moments to 13 of 22 that have no magnetic order. Its competing phases and elements may have used any of our builds. Put on one zero, their energies agreed within 0.13 meV per atom in nine of ten, but about one magnetic run in fifty ended in another state."}, "notes": ["The moments are spins alone, and a site's is that within a sphere whose radius is about 0.4 of its atom's shortest bond.", "A label such as Zr1 counts that element's sites, in the structure's order.", "The values with spin–orbit coupling rest on a further run, with no atom moved and the spins started along c. All the others leave it out.", "Plain r²SCAN's moments in the antiferromagnetic metals that we tested were about right where the measured ones are large, but 1 to 2 μB too high where those are about 2 μB or less. Plain r²SCAN also gives moments, small or large, to many metals that have no magnetic order."], "caution": "Some of these results are doubtful; see the notes after them.", "structure": {"cell": {"a": 7.774, "b": 3.753, "c": 18.15}, "sites": [["Zr", "4c", 0.0048, 0.25, 0.0672], ["Zr", "4c", 0.0351, 0.25, 0.7898], ["Zr", "4c", 0.1319, 0.25, 0.5518], ["Zr", "4c", 0.1529, 0.25, 0.3518], ["Mn", "4c", 0.2478, 0.25, 0.9478], ["Bi", "4c", 0.2729, 0.25, 0.1873]], "relaxed_in": "r²SCAN", "starting_structure": "a calculated one from the Alexandria database"}, "values": {"magnetic_order": "antiferromagnetic", "kind_of_order_is_decided_in_this_method": true, "net_moment_μB_per_formula_unit": 0.0, "site_moments_μB": {"Zr1": [0.09, -0.09], "Zr2": [0.05, -0.05], "Zr3": [0.11, -0.11], "Zr4": [0.23, -0.23], "Mn": [2.94, -2.94]}, "with_spin_orbit": {"sizes_of_spin_moments_μB": {"Zr": {"from": 0.05, "to": 0.23}, "Mn": 2.93}}, "without_it_on_the_same_k_points": {"sizes_of_spin_moments_μB": {"Zr": {"from": 0.05, "to": 0.23}, "Mn": 2.94}}, "list_of_orders": [{"order": "the ground state's order (spins opposed in none of the Mn–Mn pairs at 3.72 Å, all at 4.73 Å, all at 4.75 Å and none at 8.17 Å)", "energy_meV_per_magnetic_atom": -105}, {"order": "spins opposed in none of the Mn–Mn pairs at 3.72 Å, all at 4.73 Å, all at 4.75 Å and all at 8.17 Å", "energy_meV_per_magnetic_atom": -101}, {"order": "spins opposed in none of the Mn–Mn pairs at 3.72 Å, none at 4.73 Å, all at 4.75 Å and half at 8.17 Å", "energy_meV_per_magnetic_atom": -66}, {"order": "spins opposed in none of the Mn–Mn pairs at 3.72 Å, half at 4.73 Å, half at 4.75 Å and half at 8.17 Å", "energy_meV_per_magnetic_atom": -54}, {"order": "parallel spins", "energy_meV_per_magnetic_atom": 0}, {"order": "spins opposed in all of the Mn–Mn pairs at 3.72 Å, half at 4.73 Å, half at 4.75 Å and half at 8.17 Å", "energy_meV_per_magnetic_atom": 35}]}, "ground_state": {"method": "r²SCAN", "program": "dft", "energy_above_hull_meV_per_atom": 43}, "notes_on_the_results": {"notes": ["By their coarse meshes of k-points, the list's energies can be several meV off.", "Spins are parallel out to 3.75 Å, and opposed in all of the Mn–Mn pairs at 4.69 Å and in all at 4.74 Å. The spins form (001) layers 1.9 to 7.2 Å apart, two up and two down.", "This is the lowest state found from 12 collinear starts. The list's distances and energies, per Mn, are from rougher runs with fewer k-points, on the structure relaxed from parallel spins. With the two compared states relaxed and with the full k-points, this state lies 116 meV per Mn below parallel spins. The list leaves out further states, from −49 up."]}}